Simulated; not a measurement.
{"formula": "C5H6CdCl3N3O2", "space_group": "C2/c", "property": "effective masses", "method": {"name": "r²SCAN+rVV10 without spin–orbit coupling or phonons, as the bare bands' conductivity masses, averaged over each edge's carriers at 300 K", "program": "The DFT code and BoltzTraP2 26.3.1"}, "notes": ["A carrier's mass is the harmonic mean over directions.", "The distance to the next band is the least at one k-point, among the states within 0.1 eV of the edge.", "A density-of-states mass gives the effective density of states at 300 K, and can lie under the conductivity mass where a band isn't parabolic.", "Values are capped at 50 mₑ. A heavier mass is only rough, and the interpolation's noise can make it far too light.", "The remaining notes are on the crystal's structure and ground state.", "The gap in r²SCAN+rVV10 is typically 20 to 30% too narrow, by our tests."], "caution": "Some of these results are doubtful; see the notes after them.", "values": {"electron_mass_mₑ": 8.1, "electron_masses_by_direction_mₑ": {"along b": 4.2, "along c": 7.5, "normal to the bc plane": "over 50"}, "electron_density_of_states_mass_mₑ": 6.3, "effective_density_of_conduction_states_at_300_K_per_cm3": 4e+20, "conduction_bottom_at": "Γ", "distance_to_the_next_conduction_band_eV": 0.0, "hole_mass_mₑ": 7.7, "hole_masses_by_direction_mₑ": {"along b": 5.6, "at 3° from the normal to the ab plane": 7.2, "at 3° from a": 14}, "hole_density_of_states_mass_mₑ": 5.2, "effective_density_of_valence_states_at_300_K_per_cm3": 3e+20, "valence_top_at": "Γ", "distance_to_the_next_valence_band_eV": 0.01}, "structure": {"cell": {"a": 27.893, "b": 10.344, "c": 7.175, "beta": 95.75}, "sites": [["Cd", "8f", 0.0335, 0.1704, 0.4803], ["C", "8f", 0.1301, 0.3823, 1.0004], ["C", "8f", 0.1526, 0.1647, 0.9429], ["C", "8f", 0.1714, 0.4268, 0.9196], ["C", "8f", 0.1918, 0.2072, 0.8597], ["C", "8f", 0.2017, 0.34, 0.8491], ["O", "8f", 0.2078, 0.0002, 0.274], ["O", "8f", 0.2433, 0.3476, 0.2944], ["N", "8f", 0.0981, 0.46, 0.065], ["N", "8f", 0.1237, 0.252, 1.0112], ["N", "8f", 0.2207, 0.1136, 0.774], ["H", "8f", 0.0678, 0.4258, 0.1164], ["H", "8f", 0.0952, 0.2156, 0.0748], ["H", "8f", 0.1019, 0.4424, 0.5477], ["H", "8f", 0.1431, 0.0639, 0.9561], ["H", "8f", 0.1778, 0.4702, 0.4129], ["H", "8f", 0.233, 0.3727, 0.7843], ["Cl", "4e", 0, 0.3545, 0.25], ["Cl", "4e", 0, 0.7097, 0.25], ["Cl", "8f", 0.0519, 0.051, 0.1417], ["Cl", "8f", 0.1188, 0.2429, 0.4806]], "relaxed_in": "r²SCAN+rVV10", "starting_structure": "a measured one from the Crystallography Open Database"}, "ground_state": {"method": "r²SCAN+rVV10", "program": "dft", "energy_above_hull_meV_per_atom": 300, "magnetic_order": "none"}, "notes_on_the_results": {"notes": ["Electrons, whose edge lies at Γ: 4.23 mₑ along b, 7.48 along c and over 560 normal to the bc plane, with a harmonic mean of 8.07. Their density-of-states mass, with all bands and valleys, is 6.33 mₑ. At the edge's own wavevector, the next band lies 0.14 eV higher. Among the states within 0.1 eV of the edge, that vertical distance falls to zero.", "The remaining notes are on the crystal's structure and ground state.", "Its volume ends 5% smaller than in the measured structure from which it began. The calculation leaves out thermal and zero-point expansion."], "on_the_method": {"known_error": "We have no test on bands as narrow as its electrons' and holes', whose masses depend strongly on the functional, and whose real carriers often hop as small polarons."}}, "run_times": {"this_property": ["r²SCAN+rVV10 single point with band energies, 5 runs (80 atoms, 12 k-points): from 39 s (bands at 20 k-points) to 3.3 min (bands at 320 k-points) on 16 vCPUs (Intel Xeon), summing to 9.3 min.", "BoltzTraP2, band interpolation and Boltzmann transport (80 atoms, 10 bands, 227 irreducible k-points): 4 s on 4 vCPUs (AMD EPYC).", "Together these used 2.5 vCPU-hours."]}}